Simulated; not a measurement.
{"formula": "Ta3Ru2", "space_group": "P4/mmm", "property": "magnetic ground state among collinear orders", "method": {"name": "r²SCAN", "program": "dft", "known_error": "On metals with no moment on V to Ni or in an f shell in our tests, it told rightly whether a magnet has a net moment or is an antiferromagnet in 4 of 7, gave moments to 7 of 18 that have no magnetic order, and made weak magnets' moments several times too large. Its competing phases and elements may have used one too. Put on one zero, their energies agreed within 0.13 meV per atom in nine of ten, but about one magnetic run in fifty ended in another state."}, "notes": ["The moments are spins alone, and a site's is that within a sphere whose radius is about 0.4 of its atom's shortest bond.", "A label such as Ta1 counts that element's sites, in the structure's order.", "The values with spin–orbit coupling rest on a further run, with no atom moved and the spins started along c. All the others leave it out.", "The polarisation is averaged over about 0.1 eV.", "The magnetic orders were compared without spin–orbit coupling, which is strong on Ru, and can change which is lowest."], "caution": "Some of these results are doubtful; see the notes after them.", "values": {"magnetic_order": "ferromagnetic", "kind_of_order_is_decided_in_this_method": false, "net_moment_μB_per_formula_unit": 0.64, "magnetisation_T": 0.093, "site_moments_μB": {"Ta1": 0.05, "Ru1": 0.46, "Ru2": 0.17}, "spin_polarisation_at_fermi_level_percent": 44, "with_spin_orbit": {"sizes_of_spin_moments_μB": {"Ru": {"from": 0.07, "to": 0.45}}, "net_spin_moment_μB_per_formula_unit": 0.55}, "without_it_on_the_same_k_points": {"sizes_of_spin_moments_μB": {"Ru": {"from": 0.07, "to": 0.45}}, "net_spin_moment_μB_per_formula_unit": 0.57}, "list_of_orders": [{"order": "parallel spins", "energy_meV_per_magnetic_atom": 0}, {"order": "spins opposed in none of the Ru1–Ru1 pairs at 3.11 Å, none at 3.20 Å and all of the Ru2–Ru2 pairs at 6.59 Å", "energy_meV_per_magnetic_atom": 1.0}, {"order": "spins opposed in all of the Ru1–Ru1 pairs at 3.11 Å and none at 3.20 Å (0.5 μB on only half of the Ru)", "energy_meV_per_magnetic_atom": 6.2}]}, "structure": {"cell": {"a": 3.198, "c": 15.823}, "sites": [["Ta", "1a", 0, 0, 0], ["Ta", "1d", 0.5, 0.5, 0.5], ["Ta", "2g", 0, 0, 0.1955], ["Ta", "2g", 0, 0, 0.3957], ["Ru", "2h", 0.5, 0.5, 0.0981], ["Ru", "2h", 0.5, 0.5, 0.2916]], "relaxed_in": "r²SCAN", "starting_structure": "a calculated one from the Materials Project"}, "ground_state": {"method": "r²SCAN", "program": "dft", "energy_above_hull_meV_per_atom": 62}, "notes_on_the_results": {"notes": ["By their coarse meshes of k-points, the list's energies can be several meV off.", "Learned potentials relaxed some other structures of this formula and put them higher, and DFT didn't calculate them, so one may still be lower.", "The magnetic order is undecided, since the lowest states are too close to rank with confidence. One of them has opposed spins and no net moment, and the values are for another. DFT often gives a metal weak moments that the real one lacks, so this one's may not be real.", "This is the lowest state found from 14 collinear starts. The list's distances and energies, per magnetic atom, are from rougher runs with fewer k-points, on the structure relaxed from parallel spins. With the full k-points, and relaxed only where that promised a gain, the best other state lies 0.7 meV per magnetic atom higher. The list leaves out further states, from +18.7 up. The atoms that count as magnetic here are half of the Ru."]}}